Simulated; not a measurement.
{"formula": "CuAu7Al2", "space_group": "I4/mmm", "property": "electric field gradients and quadrupole couplings", "method": {"name": "r²SCAN", "program": "dft", "known_error": "In our tests on 74 crystals, 83 quadrupole couplings of various elements lay typically 10% from the measured ones, and within 25% four times in five, though small ones can be far off."}, "notes": ["Spin–orbit coupling is left out, which can move the gradients at and beside Au. In our tests it moved some heavy elements' by next to nothing, and Bi's in Bi₂Se₃ by over half."], "caution": "Some of these results are doubtful; see the notes after them.", "values": {"sites": null}, "structure": {"cell": {"a": 4.2, "c": 19.859}, "sites": [["Cu", "2a", 0, 0, 0], ["Au", "2b", 0, 0, 0.5], ["Au", "4d", 0, 0.5, 0.25], ["Au", "8g", 0, 0.5, 0.0958], ["Al", "4e", 0, 0, 0.3278]], "relaxed_in": "r²SCAN", "starting_structure": "a calculated one from the Alexandria database"}, "ground_state": {"method": "r²SCAN", "program": "dft", "energy_above_hull_meV_per_atom": 36, "magnetic_order": "none"}, "notes_on_the_results": {"notes": ["The gradients are for atoms at rest. Vzz is the tensor's principal value of largest size, in 10²¹ V/m², and η its asymmetry. C_Q is the size of eQVzz/h, for ¹⁹⁷Au, which has spin 3/2 and Q = +547 mb (Stone, IAEA, INDC(NDS)-0833, 2021). A site's number counts its element's sites in the structure's order. None is given as a value, since a gradient at Au didn't settle.", "At Au1, Vzz = −3.58 along c and η = 0, so ¹⁹⁷Au has C_Q = 47.4 MHz and its NQR line at 23.7 MHz. A coarser mesh of k-points changes it by 8%.", "The gradient at Au2 didn't settle, since its Vzz of about +0.32 changes by 0.11 on a coarser mesh of k-points.", "At Au3, Vzz = −6.66 at right angles to c and η = 0.80, so ¹⁹⁷Au has C_Q = 88.1 MHz and its NQR line at 48.5 MHz.", "By Löwdin's projections, Au1's d orbitals hold 9.74 electrons, and dxy + dx²−y² − (dxz + dyz)/2 − dz² is +0.03, with z along the axis of Vzz; Au3's d orbitals hold 9.71 electrons, and dxy + dx²−y² − (dxz + dyz)/2 − dz² is +0.06, with z along the axis of Vzz. These counts move charge from anions to cations, so they compare only between sites with like neighbours, and to about 0.03 electron. A positive imbalance makes Vzz more positive, but uneven p orbitals, which aren't counted, often outweigh it.", "Vzz at other sites: Cu +0.16, Al +0.23.", "At another element's site that isn't called unsure, a coarser mesh of k-points may change the gradient by up to a quarter, or by 0.04 × 10²¹ V/m² where it is small."]}, "run_times": {"this_property": ["r²SCAN single point with electric field gradients, 2 runs (10 atoms, 800 eV cutoff): 26 s (1,125 k-points) and 40 s (2,352 k-points) on 16 vCPUs (AMD EPYC).", "r²SCAN single point (10 atoms, 576 k-points): 26 s on 4 vCPUs (AMD EPYC).", "Together these used 19 vCPU-minutes."]}}